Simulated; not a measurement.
{"formula": "ZnScInTe3", "space_group": "Pnma", "property": "Bader charges", "method": {"name": "r²SCAN+rVV10, with Bader's analysis of the density", "program": "our DFT code", "known_error": "In our tests on over 100 crystals, our DFT code's and VASP's mean charges of an element differed by 0.01 e in the median, and by about 0.3 e at most, in perchlorates, where our DFT code's match a calculation with all the electrons."}, "notes": ["Sites are numbered by element in the order of the structure's list, and are given only where an element's atoms differ by 0.05 e or more.", "A Bader charge is not an oxidation state: in a salt it's usually smaller, and in an alloy it also counts how the atoms share the space.", "Our own script averages the atoms' charges, and gives any maximum of the density on a bond between two like atoms of a non-metal or metalloid to those atoms.", "The values leave out spin–orbit coupling.", "The remaining notes are on the crystal's structure and ground state.", "Without spin–orbit coupling, a narrow gap in r²SCAN+rVV10 of a compound of Sb, Te, Hg or Tl can be too wide as well as too narrow."], "structure": {"cell": {"a": 14.995, "b": 4.207, "c": 11.248}, "sites": [["Zn", "4c", 0.0172, 0.25, 0.0998], ["Sc", "4c", 0.4764, 0.25, 0.8421], ["In", "4c", 0.2593, 0.25, 0.5444], ["Te", "4c", 0.0922, 0.25, 0.8796], ["Te", "4c", 0.1461, 0.25, 0.2587], ["Te", "4c", 0.4008, 0.25, 0.0768]], "relaxed_in": "r²SCAN+rVV10", "starting_structure": "a calculated one from the Open Quantum Materials Database"}, "values": {"mean_charges_e": {"Zn": 0.53, "Sc": 1.68, "In": 0.59, "Te": -0.93}, "charges_of_unlike_sites_e": {"Te1": -0.75, "Te2": -0.95, "Te3": -1.09}, "mean_basin_volumes_Å3": {"Zn": 15.4, "Sc": 11.9, "In": 29.0, "Te": 40.4}}, "ground_state": {"method": "r²SCAN+rVV10", "program": "our DFT code", "energy_above_hull_meV_per_atom": 57, "magnetic_order": "none"}, "run_times": {"this_property": ["Our DFT code, r²SCAN+rVV10 single point with Bader charges (24 atoms, 60 k-points): 42 s on 16 vCPUs (Intel Xeon)."]}}